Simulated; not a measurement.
{"formula": "CuInGeS4", "space_group": "I-4", "property": "electronic permittivity and Born charges", "method": {"name": "HSE06 perturbation theory, with the ions held, on the structure from r²SCAN", "program": "dft", "known_error": "In our tests of HSE06 on 19 crystals without moments, the electronic permittivity was typically 2% from the measured one, and at worst 35% too low."}, "notes": ["The indices and the reflectance, at normal incidence, hold well below the gap and above the vibrations, and the polarisability is by Clausius and Mossotti's relation. A single permittivity is a mean over directions, and the single index and the reflectance follow from the mean electronic permittivity. The principal indices are listed lowest first, and the birefringence is their spread.", "Tensors have x along a and y in the plane of a and b, and a Born tensor is that of the atom at its site's listed position, with a row for each direction of the field.", "The structure's stability wasn't tested in HSE06.", "The remaining notes are on the crystal's structure and ground state.", "r²SCAN puts Cu's and Ag's filled d levels too high, so such a compound's gap is typically 0.6 to 1.1 eV too narrow, and can close."], "caution": "Some of these results are doubtful; see the notes after them.", "structure": {"cell": {"a": 5.573, "c": 10.092}, "sites": [["Cu", "2a", 0, 0, 0], ["In", "2b", 0, 0, 0.5], ["Ge", "2c", 0, 0.5, 0.25], ["S", "8g", 0.2264, 0.2444, 0.1342]], "relaxed_in": "r²SCAN", "starting_structure": "a calculated one from the Materials Project"}, "values": {"electronic_permittivity": 5.9, "refractive_index": 2.43, "principal_refractive_indices": [2.423, 2.423, 2.442], "birefringence": 0.02, "reflectance_below_the_gap": 0.174, "electronic_polarisability_Å3_per_formula_unit": 23.2, "electronic_permittivity_tensor": [[5.87, 0, 0], [0, 5.87, 0], [0, 0, 5.97]], "born_charges_e": [{"site": "Cu", "mean": 0.73, "tensor": [[0.77, 0.09, 0], [-0.09, 0.77, 0], [0, 0, 0.65]]}, {"site": "In", "mean": 2.97, "tensor": [[2.99, 0.58, 0], [-0.58, 2.99, 0], [0, 0, 2.91]]}, {"site": "Ge", "mean": 2.89, "tensor": [[2.63, -0.37, 0], [0.37, 2.63, 0], [0, 0, 3.41]]}, {"site": "S", "mean": -1.65, "tensor": [[-1.86, -0.11, 0.7], [0.04, -1.34, -0.07], [0.78, -0.22, -1.74]]}]}, "ground_state": {"method": "r²SCAN", "program": "dft", "energy_above_hull_meV_per_atom": 0, "magnetic_order": "none"}, "notes_on_the_results": {"notes": ["Those differ slightly, which adds to the error of any difference between the runs, and can by itself fail a check.", "The field's first k-mesh was too coarse, so HSE06's response is from a finer one."]}, "run_times": {"this_property": ["HSE06 single point (7 atoms, 32 k-points): 12 s on 16 vCPUs (AMD EPYC).", "HSE06 DFPT permittivity and Born charges with their ground state (7 atoms, 32 k-points): 5.3 min on 16 vCPUs (AMD EPYC).", "r²SCAN DFPT permittivity and Born charges with their ground state (7 atoms, 32 k-points): 63 s on 4 vCPUs (AMD EPYC).", "r²SCAN DFPT permittivity and Born charges with their ground state (7 atoms, 5×5×5 k-mesh, further k-points of its own for the field's response): 17 s on 16 vCPUs (AMD EPYC).", "HSE06 DFPT permittivity and Born charges with their ground state (7 atoms, 5×5×5 k-mesh, further k-points of its own for the field's response): 61 s on 32 vCPUs (AMD EPYC).", "Together these used 2.2 vCPU-hours."]}}